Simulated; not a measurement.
{"formula": "LuThPt2", "space_group": "Amm2", "property": "relaxed structure and formation energy", "method": {"name": "r²SCAN", "program": "our DFT code", "known_error": "On alloys and other crystals with few anions or none in our tests, it missed measured formation enthalpies by 0.05 eV per atom and volumes by 1.5% on average. Its competing phases and elements may have used any of our builds. Put on one zero, their energies agreed within 0.13 meV per atom in nine of ten, but about one magnetic run in fifty ended in another state."}, "notes": ["A learned potential took the relaxation's first steps, and DFT finished it. No distortion of lower symmetry was looked for, except any that an order of spins or orbitals brings, so the crystal may be unstable against one.", "The values with spin–orbit coupling rest on a further run, with no atom moved. All the others leave it out. In our tests on ThN and ThTe, the coupling raised the formation energy by 0.01 eV per atom in our DFT code, but by 0.06 and 0.03 in VASP.", "The hull is built from a list of measured and predicted phases of these elements, in the same method. Most of those were relaxed by a learned potential and then loosely by DFT, which in a few left the potential's cell as it was.", "In our tests the cohesive energies of 22 transition metals missed by 0.4 eV per atom on average, and a compound carries its elements' errors in proportion.", "In our tests the cohesive energies of Th to Cm missed by up to 1 eV per atom.", "The states at the Fermi level are averaged over about 0.1 eV.", "A label such as Pt1 counts that element's sites, in the structure's order.", "The formation energy is relative to hcp Lu (ferromagnetic in r²SCAN, unlike the real metal; the moments lower that metal by about 25 meV per Lu atom), fcc Th and fcc Pt.", "Thorium has no stable isotope, so this crystal is radioactive."], "structure": {"cell": {"a": 4.455, "b": 3.814, "c": 10.677}, "sites": [["Lu", "2a", 0, 0, 0], ["Th", "2b", 0.5, 0, 0.2758], ["Pt", "2a", 0, 0, 0.7293], ["Pt", "2b", 0.5, 0, 0.5462]], "relaxed_in": "r²SCAN", "before_relaxation": {"source": "a guess, made by putting other elements into another crystal's structure, and relaxing or resizing it with learned potentials", "space_group": "Amm2", "cell": {"a": 4.428, "b": 3.769, "c": 10.78}, "sites": [["Lu", "2a", 0, 0, 0], ["Th", "2b", 0.5, 0, 0.2737], ["Pt", "2a", 0, 0, 0.7286], ["Pt", "2b", 0.5, 0, 0.544]]}}, "values": {"formation_energy_eV_per_atom": -1.357, "energy_above_hull_meV_per_atom": 10, "cohesive_energy_eV_per_atom": 6.76, "band_gap_eV": 0.0, "states_at_fermi_level_per_eV_per_atom": 0.71, "unenhanced_sommerfeld_coefficient_mJ_per_K2_per_mol_of_atoms": 1.67, "density_g_per_cm3": 14.59, "volume_Å3_per_atom": 22.68, "magnetic_order": "none", "formation_energy_with_spin_orbit_eV_per_atom": -1.345, "band_gap_with_spin_orbit_eV": 0.0, "states_at_fermi_level_with_spin_orbit_per_eV_per_atom": 0.7, "dimensions_of_bonding": 3, "is_polar": true, "nearest_neighbours_Å": {"Lu–Pt": 2.89, "Th–Pt": 2.89}, "neighbours": {"Lu": "7 Pt (1 at 2.89, 4 at 2.97 and 2 at 3.10 Å) and 6 Th (2 at 3.69 and 4 at 3.79 Å)", "Th": "7 Pt (1 at 2.89, 4 at 2.97 and 2 at 3.11 Å), 6 Lu (2 at 3.69 and 4 at 3.79 Å) and 2 Th at 3.81 Å", "Pt1": "3 Lu (1 at 2.89 and 2 at 3.10 Å), 2 Pt at 2.96 Å and 4 Th at 2.97 Å", "Pt2": "3 Th (1 at 2.89 and 2 at 3.11 Å), 2 Pt at 2.96 Å and 4 Lu at 2.97 Å"}, "shortest_distances_of_other_pairs_Å": {"Lu–Lu": 3.81}, "lowest_mixture_of_other_formulas": [{"formula": "Lu3ThPt4", "space_group": "Pm", "share_of_atoms": 0.667, "formation_energy_eV_per_atom": -1.367, "structure_is_by_analogy": true}, {"formula": "ThPt", "space_group": "Cmcm", "share_of_atoms": 0.333, "formation_energy_eV_per_atom": -1.308, "structure_is_from": "the Materials Project"}], "energy_above_that_mixture_meV_per_atom": -9}, "notes_on_the_results": {"notes": ["The crystal lies 10 meV per atom above another structure of this formula, one from our own calculations in space group Pnma. That structure has a formation energy of −1.367 eV per atom and 22.6 Å³ per atom, and is listed with 16 atoms in its primitive cell. On its own mesh of k-points, that structure's gap is zero in r²SCAN.", "The relaxed crystal is itself among the listed phases, one built by analogy with a form of LaCePt₂.", "No lower state came from starting with parallel or opposed spins."]}, "run_times": {"relaxation_and_ground_state": ["The learned potential PET-MAD, first guess at the structure, which DFT may not use (4 atoms): 12 s on 4 vCPUs (AMD EPYC).", "Our DFT code, r²SCAN single point, 10 runs: from 6 s (4 atoms, 120 k-points, spin-polarised) to 31 s (8 atoms, 192 k-points, spin-polarised, light settings) on 4 vCPUs (AMD EPYC), summing to 2.5 min.", "Our DFT code, r²SCAN relaxation (4 atoms, 420 k-points, 6 steps): 11 s on 4 vCPUs (AMD EPYC).", "Our DFT code, r²SCAN relaxation (4 atoms, 2,352 k-points, 7 steps): 43 s on 16 vCPUs (Intel Xeon).", "Our DFT code, r²SCAN single point with band energies (4 atoms, 480 k-points, bands at 369 k-points): 14 s on 4 vCPUs (AMD EPYC).", "Our DFT code, r²SCAN single point with density of states (4 atoms, 1,944 k-points): 8 s on 16 vCPUs (AMD EPYC).", "Our DFT code, r²SCAN+SOC single point with density of states (4 atoms, 1,944 k-points): 22 s on 16 vCPUs (AMD EPYC).", "Together these used 32 vCPU-minutes."]}}